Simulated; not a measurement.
{"subject": "Si₃Ge with Sb on 6.25% of the Ge sites (7.5×10²⁰ cm⁻³)", "series": ["Dopants on 6.25% of the Ge sites of Si₃Ge (7.5×10²⁰ cm⁻³)", "Sb on Ge in Si₃Ge"], "host": {"name": "Si₃Ge", "space_group": "P-4m2", "conventional_vectors_ang": {"a": [0.0, -3.886, 0.0], "b": [3.886, 0.0, 0.0], "c": [0.0, 0.0, 5.493]}, "about": "Its lattice was relaxed beforehand in our DFT code, with r²SCAN. It's an ordered model of an alloy whose real crystals are usually disordered.", "conduction_edge_at": "M", "valence_edge_at": "Γ"}, "cell": {"about": "One neutral dopant in a periodic cell with the undoped lattice, so the dopants form an ordered array, all of them substitutional, with no pairs, clusters or compensating defects. It doesn't show whether so much can be dissolved, or how much of it would be active in a real sample. In particular, one neutral dopant can't form a negative DX centre by taking another's electron.", "formula": "Ge15Si48Sb", "nearest_dopants_apart_ang": 11.0, "vectors_ang": [[0.0, 0.0, -10.985], [7.771, 7.771, 5.493], [7.771, -7.771, -5.493]]}, "structure": {"method": "r²SCAN in VASP 6.6.1 (our patched build), on a k-mesh of 3×3×3, through Γ, with our own optimiser. PBEsol first relaxed 6 starts with no symmetry in a cell of 64 atoms: the dopant on its site, with its neighbours moved out or in, with a bond broken in either of two ways, and shaken. r²SCAN then relaxed the lowest few there, each with the symmetry that it nearly had, and the best once more with no symmetry and a bond stretched. A form with less symmetry is taken only if it's lower by about 0.03 eV. In r²SCAN, a dopant whose valence differs from the replaced atom's began with a moment, and unless one is given lost it, or was lower without it. A hybrid's own relaxation, which wasn't run, might trap a carrier that this leaves free.", "site": "Ge site, beside 4 Si", "point_group": "-42m", "keeps_the_site's_symmetry": true, "dopant's_move_ang": 0.0, "bonds_ang": ["Si 2.566", "Si 2.566", "Si 2.566", "Si 2.566"], "the_replaced_atom's_bonds_ang": ["Si 2.396", "Si 2.396", "Si 2.396", "Si 2.396"], "atoms_near_the_dopant_ang": ["Sb 0.000 0.000 0.000", "Si 0.000 2.080 1.502", "Si 2.080 0.000 -1.502", "Si -2.080 0.000 -1.502", "Si 0.000 -2.080 1.502", "Ge 3.923 0.000 0.017", "Ge -3.923 0.000 0.017", "Ge 0.000 3.923 -0.017", "Ge 0.000 -3.923 -0.017", "Si 1.970 1.952 2.776", "Si -1.970 1.952 2.776", "Si -1.952 -1.970 -2.776", "Si 1.952 -1.970 -2.776", "Si 1.952 1.970 -2.776", "Si -1.952 1.970 -2.776", "Si -1.970 -1.952 2.776", "Si 1.970 -1.952 2.776"]}, "lattice_strain": {"method": "r²SCAN in VASP 6.6.1 (our patched build): the doped cell's stress, less the undoped cell's and corrected for the plane waves' cutoff and the forces left on its atoms, over the host's stiffness. This is the strain that would free the cell, to first order, averaged over the dopant's orientations. It includes the free carriers' own effect. The bands below are at the undoped lattice, and the gap's further change is the undoped host's under this strain, in r²SCAN.", "known_error": "Against measured lattices, for 17 dopants in Si, Ge, diamond, GaAs, GaSb and two oxides, the median error in the strain over the dopants' density was 0.25 Å³, or 9%, with every sign right, which passed our check. In those oxides, Nb's in SrTiO₃ was 1% too large, and Sn's in In₂O₃ 37% too small. It has no layered host. ", "mean_linear_strain_percent": 0.192, "by_axis_percent": {"across c": 0.144, "along c": 0.289}, "linear_strain_over_the_dopants'_density_ang3": 2.55, "gap's_further_change_eV": 0.004}, "bands": {"method": "Each method is a self-consistent run in VASP 6.6.1 (our patched build) on the structure above, with a Gaussian smearing of 0.08 eV and no spin–orbit coupling. Our own script unfolds its orbitals by projecting them on the host's Bloch states. A doped cell's band edge is where most of the weight of the host's edge state has gone, so the dopant's own states may lie in the gap beyond it. Where the dopant splits degenerate states, an edge or valley is the mean of those that fold onto one k-point of the cell. Changes are from the same cell with no dopant, and an edge's own shift is against the mean potential at the cores of the host's atoms beyond the dopant's neighbours. A share on an atom is that of the weight within all the atoms' spheres. Carriers count as free where over half of their orbital (or 35%, if that gives a whole number of them) lies on the host's few states nearest the edge, or nearly all on its nearest dozen, and the edge itself holds some. Two filled orbitals that share one such state evenly count as one. The plane waves reach 330 eV, with the PAW files Ge_GW, Sb_GW and Si_GW. The undoped host's Fermi surface for that many carriers comes from fine k-meshes of its primitive cell, in the same method, at 0 K, and gives the rigid bands' values. The unfolded band's shift and slope at 2 pairs of k-points then give the values with the dopant, and those with the same carriers in a uniform background in its place. Those points lie away from the array's Bragg planes, on HSE06's surface for the nearest of 0.5, 1, 2 or 3 carriers in the cell. An ordered array also slows an orbital just by mixing in the host's states that it folds nearby, as a random alloy wouldn't. So the slope is divided by that which the same mixture of up to 14 of the nearest would have in the rigid bands. The Fermi level and the edges keep the array's repulsion between those states, except among nearly level ones, whose mean is taken. The optical mass is ne²/ε₀ωp², with ωp unscreened, so a measured plasma edge lies lower by about √ε∞. It has no enhancement by phonons. None of these functionals has the carriers' dynamical screening, which narrows a real doped crystal's gap, and only the hybrid has part of their exchange. The array folds host states near the conduction edge onto each other, and the dopant's self-consistent potential mixes them. The scattering potential is the root-mean-square matrix element between those that first become nearly level, about 0.21 eV from the edge and 0.57 Å⁻¹ apart, times the cell's volume. Where a second band is nearly level at the same wavevector, the mean includes the element with it too, which may be zero by symmetry. In the Born approximation the rate of scattering between them goes as its square. It isn't a mobility, and says nothing of scattering between other states. It's left out where the dopant mixes them strongly with further levels.", "known_error": "The masses missed our check against measured plasma energies: for 10 pairs of host and dopant, HSE06's median error was 32%, and the meta-GGAs' 19 to 34%. In HSE06, Mo in In₂O₃ got no mass, and counts as a miss. P in Ge was within 1%, Sn in In₂O₃ about 10% too light, C in GaAs 45% too heavy, and Nb in SrTiO₃ 65% too light. Two labs' masses for Al in ZnO themselves differ by a factor of 1.8. The rise of the absorption edge, or of the Fermi level over the valence edge, missed our check: for 10 donors in oxides and GaN, HSE06's was always above the measured one, by a median of 0.24 eV, or 82%, and the meta-GGAs' by 0.23 to 0.29 eV. It had the right order in 39 of the 41 pairs of one lab's samples that differ by over 0.05 eV. The gap's narrowing by carriers missed our check: for Si in β-Ga₂O₃ and Zn in GaAs, HSE06 gave only about 12% of that inferred from measurements, and the meta-GGAs about 5%. In our tests on F in ZnO and Al in Si, a cutoff of 620 eV with finer grids moved the meta-GGAs' change of gap, Fermi level and mass by at most 1%. For Al in 54 atoms of Si, a finer k-mesh moved HSE06's by 3%, 1% and under 1%. The array's shape matters. For 147 dopants in two shapes of cell, scaled to one concentration, r²SCAN's change of gap differed by a median of 0.012 eV (28% of it), and for one in ten by over 0.04 eV, or more than its own size. Between two shapes of cell, for 120 donors and acceptors in r²SCAN, the dopant's effect on the Fermi level differed by a median of 0.006 eV (2% of its depth), and for one in ten by over 0.04 eV (9%). Its effect on the mass differed by under 4% of the mass for nine in ten. ", "HSE06, a screened hybrid": {"k_mesh": "2×2×2, shifted off Γ", "spin": "It was run without spin.", "outcome": "Each dopant gives 1 free electron to the host's conduction band, or 7.5×10²⁰ cm⁻³.", "undoped_gap_eV": 0.908, "gap_change_eV": -0.107, "conduction_edge": {"shift_eV": -0.15, "weight_kept_percent": 95, "on_the_dopant_percent": 6.3}, "valence_edge": {"shift_eV": -0.042, "weight_kept_percent": 100, "on_the_dopant_percent": 2.8}, "next_valleys": [{"band": "conduction", "at": "0.33 of the way from Γ to Z", "from_the_edge_when_undoped_eV": 0.179, "change_eV": 0.063}], "free_electrons": {"with_the_dopant": {"fermi_level_above_the_conduction_edge_eV": 0.471, "fermi_level_above_the_valence_edge_eV": 1.271, "optical_mass_in_electron_masses": 0.426, "unscreened_plasma_energy_eV": 1.56}, "undoped_in_a_uniform_background": {"gap_change_eV": -0.038, "fermi_level_above_the_conduction_edge_eV": 0.409, "optical_mass_in_electron_masses": 0.426, "unscreened_plasma_energy_eV": 1.56}, "undoped_with_rigid_bands": {"fermi_level_above_the_conduction_edge_eV": 0.404, "optical_mass_in_electron_masses": 0.431, "optical_mass_by_axis": {"across c": 0.441, "along c": 0.413}, "unscreened_plasma_energy_eV": 1.55, "states_at_the_fermi_level_per_eV_cm3": 4.1e+21}}, "band_at_the_fermi_surface": {"slope_over_the_undoped_band's": 1.01, "at_each_pair_of_k_points": [1.01, 1.01], "with_only_the_seven_nearest_put_down_to_the_array": 1.01, "with_the_array's_own_slowing": 1.0, "weight_kept_percent": 98, "on_the_dopant_percent": 4.4, "mostly_in_its_shell": "s", "on_the_replaced_atom_when_undoped_percent": 1.7}, "scattering_potential_for_electrons_eV_ang3": 5.0}, "r²SCAN, a meta-GGA": {"k_mesh": "6×6×6, shifted off Γ", "spin": "It was run without spin.", "outcome": "Each dopant gives 1 free electron to the host's conduction band, or 7.5×10²⁰ cm⁻³.", "undoped_gap_eV": 0.553, "gap_change_eV": -0.065, "conduction_edge": {"shift_eV": -0.11, "weight_kept_percent": 96, "on_the_dopant_percent": 6.0}, "valence_edge": {"shift_eV": -0.044, "weight_kept_percent": 100, "on_the_dopant_percent": 2.7}, "next_valleys": [{"band": "conduction", "at": "0.33 of the way from Γ to Z", "from_the_edge_when_undoped_eV": 0.189, "change_eV": 0.051}], "free_electrons": {"with_the_dopant": {"fermi_level_above_the_conduction_edge_eV": 0.454, "fermi_level_above_the_valence_edge_eV": 0.942, "optical_mass_in_electron_masses": 0.442, "unscreened_plasma_energy_eV": 1.53}, "undoped_in_a_uniform_background": {"gap_change_eV": -0.001, "fermi_level_above_the_conduction_edge_eV": 0.397, "optical_mass_in_electron_masses": 0.442, "unscreened_plasma_energy_eV": 1.53}, "undoped_with_rigid_bands": {"fermi_level_above_the_conduction_edge_eV": 0.403, "optical_mass_in_electron_masses": 0.442, "optical_mass_by_axis": {"across c": 0.451, "along c": 0.425}, "unscreened_plasma_energy_eV": 1.53, "states_at_the_fermi_level_per_eV_cm3": 4.2e+21}, "rigid_bands'_change_with_spin_orbit_coupling": {"fermi_level's_depth_eV": 0.0, "optical_mass_percent": 0}}, "band_at_the_fermi_surface": {"slope_over_the_undoped_band's": 1.0, "at_each_pair_of_k_points": [1.0, 1.0], "with_only_the_seven_nearest_put_down_to_the_array": 1.0, "with_the_array's_own_slowing": 0.99, "weight_kept_percent": 99, "on_the_dopant_percent": 4.2, "mostly_in_its_shell": "s", "on_the_replaced_atom_when_undoped_percent": 1.7}, "scattering_potential_for_electrons_eV_ang3": 3.0}, "TASK, a meta-GGA made for band gaps": {"k_mesh": "6×6×6, shifted off Γ", "spin": "It was run without spin.", "outcome": "Each dopant gives 1 free electron to the host's conduction band, or 7.5×10²⁰ cm⁻³.", "undoped_gap_eV": 0.757, "gap_change_eV": -0.1, "conduction_edge": {"shift_eV": -0.148, "weight_kept_percent": 96, "on_the_dopant_percent": 5.8}, "valence_edge": {"shift_eV": -0.047, "weight_kept_percent": 100, "on_the_dopant_percent": 2.7}, "next_valleys": [{"band": "conduction", "at": "0.33 of the way from Γ to Z", "from_the_edge_when_undoped_eV": 0.254, "change_eV": 0.073}], "free_electrons": {"with_the_dopant": {"fermi_level_above_the_conduction_edge_eV": 0.531, "fermi_level_above_the_valence_edge_eV": 1.187, "optical_mass_in_electron_masses": 0.43, "unscreened_plasma_energy_eV": 1.55}, "undoped_in_a_uniform_background": {"gap_change_eV": -0.025, "fermi_level_above_the_conduction_edge_eV": 0.466, "optical_mass_in_electron_masses": 0.43, "unscreened_plasma_energy_eV": 1.55}, "undoped_with_rigid_bands": {"fermi_level_above_the_conduction_edge_eV": 0.456, "optical_mass_in_electron_masses": 0.431, "optical_mass_by_axis": {"across c": 0.447, "along c": 0.403}, "unscreened_plasma_energy_eV": 1.55, "states_at_the_fermi_level_per_eV_cm3": 4e+21}}, "band_at_the_fermi_surface": {"slope_over_the_undoped_band's": 1.0, "at_each_pair_of_k_points": [1.0, 1.0], "with_only_the_seven_nearest_put_down_to_the_array": 1.0, "with_the_array's_own_slowing": 0.99, "weight_kept_percent": 98, "on_the_dopant_percent": 4.2, "mostly_in_its_shell": "s", "on_the_replaced_atom_when_undoped_percent": 1.6}, "scattering_potential_for_electrons_eV_ang3": 12.0}, "LAK, a meta-GGA made for gaps and bonding": {"k_mesh": "6×6×6, shifted off Γ", "spin": "It was run without spin.", "outcome": "Each dopant gives 1 free electron to the host's conduction band, or 7.5×10²⁰ cm⁻³.", "undoped_gap_eV": 0.929, "gap_change_eV": -0.071, "conduction_edge": {"shift_eV": -0.115, "weight_kept_percent": 95, "on_the_dopant_percent": 6.4}, "valence_edge": {"shift_eV": -0.044, "weight_kept_percent": 100, "on_the_dopant_percent": 2.6}, "next_valleys": [{"band": "conduction", "at": "0.33 of the way from Γ to Z", "from_the_edge_when_undoped_eV": 0.156, "change_eV": 0.053}], "free_electrons": {"with_the_dopant": {"fermi_level_above_the_conduction_edge_eV": 0.421, "fermi_level_above_the_valence_edge_eV": 1.279, "optical_mass_in_electron_masses": 0.454, "unscreened_plasma_energy_eV": 1.51}, "undoped_in_a_uniform_background": {"gap_change_eV": 0.003, "fermi_level_above_the_conduction_edge_eV": 0.359, "optical_mass_in_electron_masses": 0.454, "unscreened_plasma_energy_eV": 1.51}, "undoped_with_rigid_bands": {"fermi_level_above_the_conduction_edge_eV": 0.365, "optical_mass_in_electron_masses": 0.454, "optical_mass_by_axis": {"across c": 0.462, "along c": 0.437}, "unscreened_plasma_energy_eV": 1.51, "states_at_the_fermi_level_per_eV_cm3": 4.4e+21}}, "band_at_the_fermi_surface": {"slope_over_the_undoped_band's": 1.0, "at_each_pair_of_k_points": [1.0, 1.0], "with_only_the_seven_nearest_put_down_to_the_array": 1.0, "with_the_array's_own_slowing": 0.99, "weight_kept_percent": 98, "on_the_dopant_percent": 4.4, "mostly_in_its_shell": "s", "on_the_replaced_atom_when_undoped_percent": 1.6}, "scattering_potential_for_electrons_eV_ang3": 4.0}, "agreement": "The methods agree on the number of free carriers. At the undoped lattice the gap narrows in HSE06, r²SCAN, TASK and LAK. Against the rigid bands', the optical mass changes by no more than 8% in HSE06, r²SCAN, TASK and LAK."}, "run_times": ["PBEsol relaxation of a doped cell in VASP, 6 runs (64 atoms): 209 to 547 s each on 8 vCPUs (AMD EPYC).", "r²SCAN relaxation of a doped cell in VASP (64 atoms): 895 s on 16 vCPUs (AMD EPYC).", "r²SCAN relaxation of a doped cell in VASP (64 atoms): 1,082 s on 32 vCPUs (AMD EPYC).", "r²SCAN bands of the doped cell in VASP (64 atoms): 561 s on 32 vCPUs (Intel Xeon).", "r²SCAN stress of the doped cell in VASP (64 atoms): 738 s on 32 vCPUs (Intel Xeon).", "r²SCAN stress of the undoped cell in VASP (64 atoms): 1,461 s on 32 vCPUs (AMD EPYC).", "r²SCAN bands of the undoped cell in VASP (64 atoms): 530 s on 32 vCPUs (Intel Xeon).", "r²SCAN bands of the undoped cell with carriers in a uniform background in VASP (64 atoms): 568 s on 32 vCPUs (AMD EPYC).", "TASK bands of the doped cell in VASP (64 atoms): 572 s on 32 vCPUs (AMD EPYC).", "TASK bands of the undoped cell in VASP (64 atoms): 717 s on 32 vCPUs (Intel Xeon).", "TASK bands of the undoped cell with carriers in a uniform background in VASP (64 atoms): 790 s on 32 vCPUs (Intel Xeon).", "LAK bands of the doped cell in VASP (64 atoms): 774 s on 32 vCPUs (AMD EPYC).", "LAK bands of the undoped cell in VASP (64 atoms): 839 s on 32 vCPUs (Intel Xeon).", "LAK bands of the undoped cell with carriers in a uniform background in VASP (64 atoms): 668 s on 32 vCPUs (Intel Xeon).", "HSE06 bands of the doped cell in VASP (64 atoms): 1,797 s on 32 vCPUs (Intel Xeon).", "HSE06 bands of the undoped cell in VASP (64 atoms): 1,950 s on 32 vCPUs (AMD EPYC).", "HSE06 bands of the undoped cell with carriers in a uniform background in VASP (64 atoms): 1,661 s on 32 vCPUs (Intel Xeon)."]}